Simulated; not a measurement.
{"formula": "Na3LaU2S6", "space_group": "C2/m", "property": "effective masses", "method": {"name": "r²SCAN without spin–orbit coupling or phonons, as the bare bands' conductivity masses, averaged over each edge's carriers at 300 K", "program": "The DFT code and BoltzTraP2 26.3.1", "known_error": "Our tests don't cover masses that fail their checks, or that are from a gap under 0.1 eV."}, "notes": ["Carrier masses, by BoltzTraP2 on the DFT code's bands in r²SCAN without spin–orbit coupling, whose gap is 0.07 eV. They are averaged over the carriers in all of a band edge's valleys at 300 K, with one relaxation time. Below, k is in the reciprocal axes of the conventional cell. The figures in these notes are only a guide, and aren't given as values.", "In reality an actinide's 5f bands are much changed by spin–orbit coupling and by correlation, which are left out, so the figures for any edge that is made of them are only a rough guide.", "The remaining notes are on the crystal's structure and ground state.", "A partly filled 5f shell has several states in r²SCAN, and a calculation can end in one that is up to 0.1 eV per atom above the lowest, with another gap and another ranking of the magnetic orders.", "The ground state's moments on uranium are the spins alone, without the orbital moments that spin–orbit coupling brings. The real moments on uranium, and their order, may be quite different, or they may vanish.", "r²SCAN puts the filled 5f levels of uranium too high and the empty ones too low, so the real gap may be much wider than r²SCAN's.", "r²SCAN can choose the wrong magnetic order, or give one to a crystal that really has none."], "caution": "Some of these results are doubtful; see the notes after them.", "structure": {"cell": {"a": 7.17, "b": 12.418, "c": 7.053, "beta": 109.91}, "sites": [["Na", "2a", 0, 0, 0], ["Na", "4g", 0, 0.3337, 0], ["La", "2d", 0, 0.5, 0.5], ["U", "4h", 0, 0.1667, 0.5], ["S", "4i", 0.2374, 0, 0.7349], ["S", "8j", 0.2519, 0.1702, 0.2652]], "relaxed_in": "r²SCAN", "starting_structure": "a calculated one from the Alexandria database"}, "values": {"electron_mass_mₑ": null, "hole_mass_mₑ": null}, "ground_state": {"method": "r²SCAN", "program": "dft", "energy_above_hull_meV_per_atom": 6, "magnetic_order": "ferromagnetic", "kind_of_order_is_decided_in_this_method": false}, "notes_on_the_results": {"notes": ["Electrons, whose edge lies at the zone-boundary point k = (0.5, 0.5, −0.5): 0.31 mₑ at 2° from a, 0.44 along b and 0.71 at 2° from the normal to the ab plane, with a harmonic mean of 0.43. Their density-of-states mass, that of one band with both spins which would hold as many carriers as all their valleys do, is 0.62 mₑ. At the edge's own wavevector, the next band of its spin lies 0.73 eV higher. Among the states within 0.1 eV of the edge, that vertical distance falls to about 0.39 eV. The other spin's edge lies about 0.36 eV higher.", "Holes, whose edge lies at Γ: 2.96 mₑ at 7° from a, 5.45 along b and 14.0 at 7° from the normal to the ab plane, with a harmonic mean of 5.06. Their density-of-states mass, that of one band with both spins which would hold as many carriers as all their valleys do, is 4.18 mₑ. At the edge's own wavevector, the next band of its spin lies 0.23 eV lower. Among the states within 0.1 eV of the edge, that vertical distance falls to zero. The other spin's edge lies about 2.81 eV lower.", "With a gap under 0.1 eV the masses are unsure, since a slight error in the levels could close it, or change a light mass greatly.", "The remaining notes are on the crystal's structure and ground state.", "The magnetic order is undecided, since the lowest states are too close to rank with confidence.", "The magnetic order is in doubt, since the runs that ranked the orders may have filled the orbitals differently."]}, "run_times": {"this_property": ["r²SCAN single point with band energies, 6 runs (12 atoms, 288 k-points, spin-polarised): from 10 min (bands at 320 k-points) to 16 min (bands at 63 k-points) on 16 vCPUs (Intel Xeon), summing to 80 min.", "BoltzTraP2, band interpolation and Boltzmann transport (12 atoms, 10 bands, 694 irreducible k-points): 32 s on 4 vCPUs (AMD EPYC).", "Together these used 21 vCPU-hours."]}}